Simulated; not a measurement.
{"fragment": "Ni(dmap)2", "formula": "NiC10H24N2O2", "covered_by": "CH3*, 6 in the cell, or 3.9 a nm²", "abbreviations": {"dmap": "1-dimethylamino-2-propoxide, C5H12NO"}, "face": "NiSi(111)", "about": "Part of a network of reactions for the thermal atomic layer deposition of NiSi on itself. The slab was cut from the crystal at rev-vdW-DF2's lattice (a = 5.156, b = 3.364, c = 5.600 Å), and is 8.2 Å thick, with its lowest 57% of atoms held and Ni and Si outermost. In rev-vdW-DF2 it had the lowest surface energy, by only 1 to 3%, of 39 endings of 9 low-index faces that aren't polar, each in its smallest cell, at chemical potentials midway between those of the film's equilibria with its two neighbouring solids. In rev-vdW-DF2's tests of this slab with Cl, CO and an adatom, a finer k-mesh than the energies' moved an energy of adsorption by up to 0.01 eV (0.8%), a wider cell (where the site was the same) by 0.009 eV (0.7%), and more held layers by 0.03 eV (2.3%), where the percentages are of those energies' mean size.", "method": "Plane-wave PAW DFT in our DFT code. rev-vdW-DF2 made the structures and vibrations, from starts that learned potentials proposed, and r²SCAN+rVV10, optB88-vdW and RPBE are single points on those structures. optB88-vdW is close kin to rev-vdW-DF2, so their agreement shows little. RPBE has no dispersion, so it binds large fragments too weakly, to the slab and to each other. A star marks what is adsorbed. Energies are electronic, with no zero-point energy unless they say so. PET-MAD ran with D3 dispersion. The slab is Ni56Si64, with its lowest 68 atoms held, in a cell of 1.54 nm² by 27.5 Å, with a dipole correction. Its k-mesh is 2×2 shifted for structures and 3×3 shifted for energies, which are extrapolated from a Gaussian smearing of 0.2 eV. Each energy had a search for lower electronic states. rev-vdW-DF2's also tested for a magnet, and the other methods have spin only where it found one. In a bond or a structure the slab's atoms are marked (s) and the layer's (l), and z is from the slab's highest atom under the layer alone. Atoms count as bonded within 1.22 times the sum of their covalent radii plus 0.1 Å, and hollows of different stacking aren't told apart. Wavenumbers are with the slab held still, so by the reduced mass the stretch of a bond to one of its atoms is too low, by up to about half where that atom is much the lighter. The layer is held still too, so the stretch of a heavy atom's bond to one of its light atoms can be several times too low. The layer's copies are spectators, and whatever the equation names is added to them. Every structure has that same count, which stay whole on the slab but are arranged anew, and its energy is taken against the layer alone, as its own search arranged it, which needn't be the lowest way. What is added can squeeze the spectators into the rest of a small cell, which can cost more than on a wide face at this coverage. Only a metal atom that is added, bare or in a complex, may bond to spectators, and not if one of its ligands is their like. Any other bond to one counts as another species, and so as another step. Whether such a layer would form, or last at a process's temperature, isn't tested here.", "the_layer_alone_in_rev-vdW-DF2": {"copies_by_their_bonds": {"C to 1 Si": 6}}, "known_errors": ["Against 9 binding energies of H, O and small molecules on Ru, Rh and Ir, derived from measurements, the mean absolute error was 0.33 eV (29% of the mean size) in rev-vdW-DF2, 0.49 (43%) in r²SCAN+rVV10, 0.33 (29%) in optB88-vdW and 0.29 (25%) in RPBE. In rev-vdW-DF2, all of them were too strong. RPBE's error is mostly that of NH₃ and two alkanes, which it binds too weakly or not at all. In rev-vdW-DF2, 7 differences between them of over 0.2 eV (0.61 on average) were 25% off, and 100% had the right sign. So rev-vdW-DF2 missed our pass mark (0.2 eV and 25%, with differences under 50% off and 85% right in sign). Trends between faces are barely tested. No measured case had a halogen, a precursor or a large ligand, or was on Mo or a compound.", "In all 26 whole reactions that were checked against tabulated enthalpies (of metal halides, carbonyls and RuO₄), all four methods put the way from the gaseous precursor to the film too far uphill, by a mean 1.6 to 1.9 eV a molecule (47% to 57% of the mean size). Their spread doesn't show this error, and how it's shared among the steps is unknown.", "That check is of clean faces. Among spectators only two values were checked, water's binding among O on Ru and CO's barrier to burning among O on Rh (with 0.44 of a layer, against the measured 0.5), and the mean absolute error was 0.18 eV (20% of the mean size) in rev-vdW-DF2, 0.33 (37%) in r²SCAN+rVV10, 0.18 (21%) in optB88-vdW and 0.27 (30%) in RPBE. These are too few for a pass.", "A lower arrangement may exist. A fragment that is no step's reactant has seldom had such a start.", "Of 161 random states and tops on covered faces, a search twice as long from another seed found one lower by over 0.1 eV for 29 (18%), by 1.12 eV at most, and only a higher one for 25. It found one for 1 of the 2 that had none.", "In 14 random cases with no spin in the narrower cells, VASP's r²SCAN+rVV10 gave the saddles' heights over their two ends within 0.008 eV of this program's on average (1.0% of their mean size), and 0.04 eV at worst."], "search": "The learned potential PET-MAD relaxed 56 starts, and then 32 changes to the lowest. The starts brought the free molecule down onto the layer or into a hole in it, or took its poses from the clean face, so a lower form may lie behind a barrier. One more had DFT's state on the clean face, held while the spectators settled. Some were set aside, as one of the slab's atoms left its site (2 starts). Another learned potential relaxed the lowest again. DFT relaxed 6 of the proposed structures.", "reaction": "Ni(dmap)2(g) → Ni(dmap)2*", "its_energy_eV": {"covered": {"rev-vdW-DF2": -2.64, "r²SCAN+rVV10": -2.86, "optB88-vdW": -2.86, "RPBE": -0.04, "range": "2.82 eV, 134% of their mean size (0.22 eV without RPBE)", "signs": "agree"}, "clean": {"rev-vdW-DF2": -4.71, "r²SCAN+rVV10": -5.07, "optB88-vdW": -4.87, "RPBE": -2.73}}, "rise_from_the_clean_face_eV": {"rev-vdW-DF2": 2.07, "r²SCAN+rVV10": 2.21, "optB88-vdW": 2.0, "RPBE": 2.68, "range": "0.68 eV, 30% of their mean size (0.21 eV without RPBE)", "signs": "agree"}, "entrance": "PET-MAD pressed the molecule through the layer onto the slab and lifted it off in several ways, and DFT relaxed only the highest point of the lowest one or two, with the height of its centre held and springs that keep its bonds from stretching far, which can raise it. A point whose layer then moved by over 0.8 Å is passed over, so the easiest way in may be lower. It lay 4.3 Å from the slab, and at -0.18 eV against the free molecule in rev-vdW-DF2. So no clear barrier over the gas was seen, but the potential may hide one further in. The layer moved by up to 0.3 Å in that relaxation, so a point further in may lie higher.", "in_rev-vdW-DF2": {"bonded": "Ni to 2 Ni and 3 Si; O to 1 Si (×2)", "bonded_on_the_clean_face": "Ni to 2 Ni and 3 Si; O to 1 Si (×2)", "bonds_to_the_slab_Å": {"Ni1–Si(s)": [2.15, 2.24, 2.54], "Ni1–Ni(s)": [2.65, 2.68], "O8–Si(s)": [1.72], "O27–Si(s)": [1.69]}, "own_bonds_Å": {"C2–C6": 1.52, "C6–O8": 1.46, "C6–C9": 1.53, "C9–N12": 1.46, "N12–C13": 1.46, "N12–C17": 1.46, "C21–C25": 1.52, "C25–O27": 1.44, "C25–C28": 1.54, "Ni1–N31": 2.1, "C28–N31": 1.5, "N31–C32": 1.48, "N31–C36": 1.48}, "bader_charge_e": -1.67, "bader_charges_e": {"Ni1": -0.09, "C2": 0.01, "C6": 0.45, "O8": -1.32, "C9": 0.35, "N12": -0.95, "C13": 0.34, "C17": 0.32, "C21": 0.03, "C25": 0.48, "O27": -1.33, "C28": 0.27, "N31": -0.92, "C32": 0.3, "C36": 0.28}, "work_function_eV": {"the_layer_alone": 4.24, "with_it": 3.37}, "to_the_nearest_spectators_Å": ["H38–H(l) 2.04", "O27–H(l) 2.40", "H3–H(l) 2.62"], "structure_Å": "Ni1 0.00 0.00 0.97; C2 2.20 2.33 2.92; H3 2.91 3.06 3.35; H4 1.71 2.78 2.05; H5 1.44 2.11 3.69; C6 2.94 1.06 2.51; H7 3.83 1.34 1.91; O8 2.10 0.23 1.67; C9 3.39 0.25 3.73; H10 3.77 0.97 4.50; H11 2.50 -0.23 4.16; N12 4.38 -0.78 3.44; C13 4.39 -1.79 4.49; H14 3.40 -2.27 4.56; H15 4.65 -1.36 5.49; H16 5.13 -2.56 4.25; C17 5.71 -0.21 3.26; H18 6.06 0.32 4.18; H19 5.71 0.50 2.42; H20 6.43 -1.01 3.02; C21 -2.56 -3.27 3.59; H22 -2.55 -4.34 3.32; H23 -1.72 -3.08 4.28; H24 -3.50 -3.06 4.13; C25 -2.48 -2.42 2.33; H26 -1.57 -2.67 1.76; O27 -3.63 -2.77 1.54; C28 -2.52 -0.90 2.56; H29 -3.10 -0.69 3.48; H30 -3.05 -0.44 1.72; N31 -1.20 -0.18 2.68; C32 -0.38 -0.77 3.77; H33 -0.96 -0.82 4.71; H34 -0.05 -1.78 3.49; H35 0.50 -0.14 3.92; C36 -1.53 1.22 3.05; H37 -0.60 1.80 3.16; H38 -2.12 1.67 2.24; H39 -2.10 1.25 4.00; Ni(s) 0.63 0.19 -1.62; Si(s) -0.50 1.76 -0.33; Si(s) -1.04 -1.14 -0.52; Ni(s) 1.06 -2.06 -0.32; Si(s) 2.34 -0.08 0.00; Si(s) -3.53 -3.24 -0.08; H(l) -3.99 2.48 2.37; H(l) -5.95 -3.15 2.00; H(l) 5.27 3.73 2.43"}, "doubts": ["Some of these results are doubtful; see the notes after them."], "notes_on_the_results": {"doubts": ["Ni(dmap)2* is 1.58 eV higher in rev-vdW-DF2 in the lowest pose found with no bond past the usual limit.", "In rev-vdW-DF2 1 of 6 starts of Ni(dmap)2* on the clean face didn't stay as they were. The lowest of those became Ni(dmap)* + dmap*, 0.53 eV above the given state, which may be short-lived."]}, "run_times": ["a search for a fragment's layers with the learned potential PET-MAD (200 atoms): 7,613 s on 16 vCPUs (AMD EPYC).", "anneals by molecular dynamics, and relaxations with a learned potential, and not DFT (144 atoms): 77 s on one shared H100.", "relaxations with a learned potential, and not DFT, 2 runs (144 to 183 atoms): 1 to 2 s each on one shared H100.", "rev-vdW-DF2 relaxation of a slab in our DFT code, 10 runs (144 to 183 atoms): 240 to 2,108 s each on 16 vCPUs (AMD EPYC, Intel Xeon).", "rev-vdW-DF2 single point on a slab in our DFT code, with a search for lower electronic states, 4 runs (144 to 183 atoms): 77 to 675 s each on 16 vCPUs (AMD EPYC, Intel Xeon).", "a search for a fragment's poses with the learned potential PET-MAD (159 atoms): 4,550 s on 16 vCPUs (Intel Xeon).", "a search for a fragment's poses among spectators with the learned potential PET-MAD (183 atoms): 2,977 s on 16 vCPUs (Intel Xeon).", "a search for spectators' places around a held fragment with the learned potential PET-MAD (183 atoms): 572 s on 16 vCPUs (Intel Xeon).", "a run of our DFT code that needed more memory, 3 runs (144 to 183 atoms): 379 to 935 s each on 16 vCPUs (Intel Xeon).", "rev-vdW-DF2 single point on a slab in our DFT code, with a search for lower electronic states, 3 runs (144 to 183 atoms): 274 to 1,757 s each on 32 vCPUs (AMD EPYC, Intel Xeon).", "r²SCAN+rVV10 single point on a slab in our DFT code, with a search for lower electronic states, 4 runs (144 to 183 atoms): 392 to 949 s each on 16 vCPUs (AMD EPYC, Intel Xeon).", "optB88-vdW single point on a slab in our DFT code, with a search for lower electronic states, 4 runs (144 to 183 atoms): 92 to 161 s each on 16 vCPUs (AMD EPYC, Intel Xeon).", "RPBE single point on a slab in our DFT code, with a search for lower electronic states, 4 runs (144 to 183 atoms): 98 to 184 s each on 16 vCPUs (AMD EPYC, Intel Xeon).", "rev-vdW-DF2 force constants of an adsorbate by finite differences in our DFT code, 7 runs (183 atoms): 973 to 2,794 s each on 16 vCPUs (AMD EPYC, Intel Xeon).", "rev-vdW-DF2 relaxation with a molecule's height held in our DFT code, with the learned potential PET-MAD choosing the steps, 2 runs (183 atoms): 651 to 2,808 s each on 16 vCPUs (Intel Xeon)."]}